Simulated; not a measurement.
{"film": "amorphous In–Ga oxide (In:Ga = 1:1)", "defect": "an oxygen vacancy", "method": "Plane-wave PAW DFT in VASP 6.6.1, with the potentials In_d, Ga_d_GW, Zn, O and H, at 450 eV, in a periodic amorphous cell of about 72 metal atoms, made self-consistent at the one k-point (¼, ¼, ¼). Each run begins with a rough one in PBEsol, which in a charged cell gives a BRMIX warning, as it starts from neutral atoms. Every run is a single point at a structure that r²SCAN relaxed in our DFT code, in a cell that a learned potential had quenched. A defect's structure is a minimum from a search about one site. It needn't be the lowest there, nor its charge the stable one. The cell has one defect for about 100 O, and a uniform background cancels any charge. Its O are matched to the perfect film's by the least movement, which also names any vacant site, and a distance from the defect is from the nearest of that site and its H. r²SCAN and LAK are meta-GGAs, and HSE06 is a screened hybrid. A quadrupole coupling, as NMR sees it, is C_Q = eQV_zz/h, where V_zz is the largest principal value in size of the electric field gradient at the nucleus, with the atoms at rest and no spin. η is that tensor's asymmetry, from 0 to 1, and near 1 the sign of C_Q means little. Q is 2.85783 for ²H, −25.58 for ¹⁷O, 772 for ¹¹⁵In, 107 for ⁷¹Ga and 122 for ⁶⁷Zn, in mb (Pyykkö, Mol. Phys. 116, 1328, 2018), the last good to 8%. The cores are frozen, so their polarisation is left out. The atoms described are any H, any hydroxyl's O, the nearest metal to any H on metal and, where electrons are trapped, the nearby metal or pair of metals whose spheres gain most s electrons in r²SCAN. Beside an H, those must also match the metals that hold the electrons in our DFT code. If that leaves no O or no metal, the most changed one is added, which is that within 4 Å whose 1s level the defect moves most, up or down. In, Ga and Zn count as bonded to O within 2.65, 2.35 and 2.5 Å, and to H within 2.45, 2.2 and 2.25, and H to O within 1.3.", "film's_making": "The film is modelled by 8 cubic, periodic and stoichiometric cells of 180 atoms, with no surface and no hydrogen of their own. A learned potential cooled each from a melt, at 10 K/ps from 1,900 to 700 K, at no pressure. r²SCAN relaxed the cells to zero pressure, though a cube keeps a shear stress of about 1 GPa, and aged them: it put a vacancy (neutral, and +2) or a proton at each O, or a hydride beside each metal atom, relaxed, undid that and relaxed again, and kept any form that was over 0.04 eV lower with no O–O or metal–metal bond. A wider search can still find lower ones. A sputtered or ALD film isn't made so, and its structure may differ.", "known_errors": "Against PySCF's r²SCAN with all electrons in 11 small molecules, the gradients at In, Ga and Zn were on average 10 to 12% too small with the usual potentials, and 2 to 4% with semicore ones, which free the next s and p shells. With either they were about 4% too small at O, and 3% too large at H. In four cells of amorphous InGaZnO₄, semicore potentials raised In's by 10%, Ga's by 9% and Zn's by 4%. No value here is corrected for that. In five defects' cells with the usual potentials, a cutoff of 600 eV or four k-points moved an element's in r²SCAN by under 1% on average. No larger cell was tried, and no second code has repeated a film.", "lab_check": "Against seven measured couplings of Zn, Ga and O in crystalline oxides and hydroxides, r²SCAN's median miss was 20%, which misses our bar of 15%, LAK's 20% and HSE06's 18%. r²SCAN's were 20 to 26% too small at three Ga, 43% at the one Zn, and up to 17% too large at three O. With semicore potentials, which we tried afterwards, its median miss was 18%. We found none at In or H, or in a film.", "series": "Quadrupole couplings: oxygen vacancies in amorphous In–Ga oxide (In:Ga = 1:1)", "cell": {"name": "cell 2, site 105", "atoms_with_no_defect": "In36 Ga36 O108", "side_Å": 13.21, "film's_density_g/cm³": 6.02}, "charge": "+2", "metals_about_the_vacant_site_in_the_perfect_film": "InGa2", "atoms_within_4_Å_of_the_defect_or_described_below,_by_their_numbers_in_this_cell,_xyz_in_Å": "the vacant site: 0.00 0.00 0.00; O 91: 0.75 -1.67 -0.54; O 140: -0.95 1.62 1.11; Ga 52: 0.86 1.66 1.42; Ga 42: 0.00 1.78 -1.53; O 161: 1.48 1.97 -0.32; Ga 67: 2.22 -1.14 0.58; O 135: 1.94 0.24 1.90; Ga 60: 0.71 -1.34 -2.37; O 128: 0.68 0.52 -2.80; O 117: -1.86 1.57 -1.71; In 29: -2.33 0.21 2.02; O 167: 1.46 -2.33 1.91; O 164: -2.34 -1.07 -2.19; O 127: 3.33 -0.33 -0.66; O 143: -1.39 -1.96 2.42; In 12: 0.02 -3.43 0.57; O 147: -1.96 -3.03 0.01; Ga 43: -3.35 0.23 -1.39; O 79: -3.62 0.52 0.43", "about_this_form": ["The perfect film here is a lower form of the cell, to which the search for this defect led."], "nuclei": [{"nucleus": "¹⁷O of atom 140", "is": "the most changed O within 4 Å", "neighbours_(and_how_many_O_each_metal_has)": "Ga at 1.83 Å (4 O), In at 2.14 Å (4 O), In at 2.17 Å (6 O)", "from_the_defect_Å": 2.18, "in_the_perfect_film": "Ga at 1.82 Å (4 O), In at 2.04 Å (4 O), In at 2.16 Å (5 O)", "moved_from_there_Å": 0.48, "in_the_perfect_film_in_r²SCAN": {"C_Q_MHz": -3.78, "η": 0.99}, "C_Q_MHz": {"r²SCAN": 4.11, "LAK": 3.87, "HSE06": 4.3}, "η": {"r²SCAN": 0.51, "LAK": 0.48, "HSE06": 0.52}}, {"nucleus": "⁷¹Ga of atom 42", "is": "the most changed metal within 4 Å", "neighbours": "O at 1.84, 1.88, 1.91 and 1.93 Å; nearest metal Ga at 2.95 Å", "from_the_defect_Å": 2.35, "in_the_perfect_film": "O at 1.93, 1.94, 1.97, 1.98 and 2.11 Å; nearest metal Ga at 2.95 Å", "moved_from_there_Å": 0.37, "in_the_perfect_film_in_r²SCAN": {"C_Q_MHz": 15.4, "η": 0.71}, "C_Q_MHz": {"r²SCAN": 25.1, "LAK": 25.2, "HSE06": 25.8}, "η": {"r²SCAN": 0.27, "LAK": 0.27, "HSE06": 0.28}}], "other_atoms_within_4_Å": {"columns": "the atom (and its neighbours), its distance from the defect in Å, C_Q in MHz in the perfect film in r²SCAN, the same here in r²SCAN, LAK and HSE06, and η here in r²SCAN", "rows": ["O 91 (InGa2, was In2Ga2) 1.91 -3.01 4.88 4.56 5.10 0.63", "Ga 52 (4 O) 2.35 15.2 13.3 13.2 14.0 0.64", "O 161 (In2Ga2) 2.48 2.95 4.29 4.09 4.42 0.46", "Ga 67 (5 O) 2.57 -10.6 -23.5 -23.8 -24.2 0.81", "O 135 (In2Ga2) 2.73 3.02 3.58 3.36 3.76 0.81", "Ga 60 (4 O) 2.81 -8.8 -10.4 -10.5 -10.9 0.96", "O 128 (Ga3) 2.93 6.12 6.54 6.17 6.76 0.28", "O 117 (Ga3) 2.98 5.94 6.25 5.89 6.43 0.51", "In 29 (6 O, was 5 O) 3.09 -132 -402 -399 -425 0.64", "O 167 (In2Ga2) 3.34 4.16 -2.97 -2.84 -3.11 0.81", "O 164 (InGa2) 3.37 4.18 3.89 -3.65 4.06 0.98", "O 127 (In2Ga) 3.41 5.82 6.01 5.52 6.29 0.22", "O 143 (InGa2) 3.41 3.43 2.57 2.50 2.58 0.70", "In 12 (5 O) 3.47 216 209 206 221 0.40", "O 147 (In2Ga) 3.60 5.53 6.03 5.54 6.31 0.41", "Ga 43 (5 O) 3.64 -23.6 -27.9 -28.1 -29.0 0.19", "O 79 (In2Ga) 3.69 5.24 4.21 4.03 4.35 0.25"]}, "run_times": ["r²SCAN ground state, with core levels and field gradients, in VASP, 2 runs (179 to 180 atoms): 695 to 965 s each on 16 vCPUs (AMD EPYC).", "LAK ground state, with core levels and field gradients, in VASP (179 atoms): 1,140 s on 16 vCPUs (AMD EPYC).", "HSE06 ground state, with core levels and field gradients, in VASP (179 atoms): 3,084 s on 16 vCPUs (Intel Xeon)."]}